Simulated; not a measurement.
{"material": "amorphous As₃₆Sb₁₁S₅₃", "family": "chalcogenide glasses", "design": {"Ge": 0, "As": 36, "Sb": 11, "Si": 0, "Ga": 0, "chalcogens": {"S": 100}}, "nominal_atomic_percent": {"As": 36, "Sb": 11, "S": 53.0}, "method": "One small cell of this glass, which a learned potential quenched from the melt. r²SCAN-D3 in the DFT code relaxed the atoms without spin, in a cell whose volume the potential had set, and HSE06 was run on the result. A gap lies between a cell's highest filled and lowest empty levels at Γ. The gap without tail states leaves about four orbitals per hundred atoms out of each band. The formation energy is from the elements' crystals, with no correction. The quench is many orders of magnitude faster than any real melt's, and the glass has no hydrogen or pores, so a deposited film may be denser or lighter. This composition may crystallise or unmix when it is really melted. In tests r²SCAN-D3 lowered the potential's resting cells by 20 to 75 meV/atom, so the potential's structures are approximate. No glass with Sb and without Ge was compared with measurements. In such selenides this potential has given Sb four Se at 2.72 Å, where measured Ge–Ga–Sb–Se glasses have three at 2.58 Å, so this network may be its artefact.", "check_against_measurements": "None of these values has been checked against measurements.", "atoms_in_the_cell": {"As": 29, "S": 43, "Sb": 9}, "shows_crystalline_order": false, "formation_energy_ev_per_atom": -0.081, "r2scan_gap_ev": 1.579, "r2scan_gap_without_tail_states_ev": 1.967, "hse06_gap_ev": 2.029, "hse06_gap_without_tail_states_ev": 2.475, "relaxation": {"converged": true, "steps": 32, "energy_change_ev": -3.356, "largest_force_left_ev_per_angstrom": 0.022}, "structure_from_the_learned_potential": {"cubic_cell_side_angstrom": 13.129, "positions_angstrom": {"As": [[7.751, 8.663, 8.076], [1.851, 4.613, 10.492], [10.895, 9.059, 12.066], [11.721, 4.422, 11.255], [9.63, 3.945, 7.238], [11.719, 0.603, 11.442], [2.603, 1.41, 6.107], [8.666, 7.005, 5.385], [8.925, 0.318, 0.893], [12.871, 11.952, 12.819], [6.021, 3.727, 12.918], [7.272, 1.573, 3.757], [12.744, 0.251, 1.756], [9.969, 2.44, 9.226], [4.411, 11.81, 7.588], [1.18, 7.979, 11.586], [7.04, 6.562, 2.47], [13.067, 3.449, 9.392], [6.229, 12.315, 9.301], [1.36, 10.746, 6.369], [6.227, 6.225, 0.092], [7.135, 4.599, 9.601], [9.321, 7.788, 0.542], [11.584, 10.011, 7.242], [3.482, 4.519, 6.155], [10.292, 2.655, 3.838], [11.975, 2.132, 0.292], [12.508, 6.85, 8.571], [7.829, 2.245, 6.859]], "S": [[9.321, 0.614, 4.056], [12.824, 11.924, 7.364], [1.654, 5.868, 6.025], [8.393, 3.127, 10.731], [1.885, 10.059, 11.007], [9.277, 8.862, 4.263], [1.463, 11.952, 4.45], [1.958, 9.992, 1.586], [3.919, 0.174, 12.388], [3.181, 7.46, 12.503], [6.182, 3.223, 8.033], [1.591, 6.769, 9.544], [11.04, 10.813, 0.398], [5.287, 5.652, 3.593], [11.066, 6.36, 10.26], [3.455, 8.868, 4.67], [9.78, 2.434, 0.682], [11.463, 6.125, 4.739], [10.766, 6.198, 1.168], [4.153, 3.496, 1.033], [8.25, 3.66, 3.739], [4.704, 0.476, 6.204], [12.501, 9.036, 9.085], [1.743, 0.965, 1.985], [9.344, 9.856, 10.629], [0.417, 1.411, 10.354], [2.696, 3.033, 7.713], [8.836, 0.748, 8.246], [13.014, 9.13, 5.701], [11.119, 2.777, 6.018], [0.927, 6.082, 2.455], [6.9, 1.075, 1.564], [0.542, 5.028, 12.298], [5.212, 4.319, 10.865], [6.573, 7.916, 6.167], [8.181, 13.037, 11.899], [6.041, 8.62, 2.241], [2.848, 12.64, 8.967], [9.58, 7.462, 7.424], [3.146, 2.966, 4.52], [8.205, 6.472, 12.171], [8.172, 10.691, 7.184], [5.839, 10.489, 10.543]], "Sb": [[2.451, 2.063, 12.999], [12.078, 7.518, 2.806], [3.558, 9.916, 12.812], [3.423, 10.945, 3.346], [3.821, 7.444, 2.687], [7.247, 10.058, 4.965], [4.427, 1.035, 10.145], [7.662, 10.651, 12.256], [0.294, 4.654, 4.377]]}}, "structure_relaxed_by_dft": {"cubic_cell_side_angstrom": 13.129, "positions_angstrom": {"As": [[7.708, 8.752, 7.692], [1.859, 4.74, 10.439], [10.938, 9.056, 12.026], [11.763, 4.592, 11.328], [9.162, 3.681, 6.99], [11.58, 0.627, 11.315], [2.658, 1.258, 6.313], [8.742, 7.595, 4.836], [8.97, 0.12, 1.048], [12.917, 12.04, 12.704], [6.362, 3.492, 0.079], [7.582, 0.436, 4.22], [12.671, 0.382, 1.598], [10.09, 2.695, 9.224], [4.459, 11.672, 7.767], [1.229, 8.046, 11.499], [6.684, 6.956, 2.542], [12.995, 3.462, 9.474], [6.109, 12.623, 9.416], [1.042, 10.928, 6.253], [6.229, 6.052, 0.259], [6.87, 4.209, 9.57], [9.457, 7.846, 0.649], [11.319, 10.314, 7.165], [3.804, 4.311, 6.093], [10.322, 2.686, 4.024], [11.704, 2.174, 0.143], [12.517, 7.109, 8.388], [7.992, 1.496, 7.119]], "S": [[9.803, 0.354, 4.122], [12.554, 12.23, 7.174], [2.165, 5.829, 5.626], [8.582, 3.395, 10.773], [2.008, 10.054, 10.914], [9.1, 9.666, 3.922], [1.256, 12.221, 4.402], [2.014, 10.131, 1.57], [3.833, 0.006, 12.497], [3.111, 7.437, 12.571], [6.221, 2.449, 8.207], [1.554, 6.806, 9.382], [11.228, 10.753, 0.42], [5.012, 5.924, 3.616], [11.106, 6.359, 10.03], [3.338, 9.334, 4.873], [9.592, 2.321, 0.884], [11.763, 5.941, 4.637], [10.878, 6.093, 0.979], [4.45, 3.344, 1.28], [8.384, 3.594, 4.324], [4.675, 0.143, 6.136], [12.495, 9.266, 8.964], [1.607, 1.192, 2.013], [9.481, 9.976, 10.565], [0.424, 1.497, 10.51], [2.818, 3.065, 7.748], [9.395, 0.637, 8.668], [12.592, 9.433, 5.525], [11.107, 2.883, 6.246], [0.883, 4.892, 2.286], [6.948, 0.315, 1.983], [0.637, 5.153, 12.277], [5.297, 3.916, 11.198], [6.708, 7.868, 5.845], [8.15, 13.126, 12.021], [5.439, 8.801, 1.993], [2.612, 12.556, 8.759], [9.689, 7.819, 6.979], [3.324, 2.67, 4.58], [8.055, 6.866, 12.284], [7.826, 10.968, 7.069], [5.915, 10.64, 10.519]], "Sb": [[2.703, 2.123, 13.114], [12.628, 6.898, 2.551], [3.643, 9.898, 12.787], [3.296, 11.299, 3.381], [3.359, 7.701, 2.975], [7.108, 10.886, 4.706], [3.968, 0.94, 10.215], [7.755, 10.719, 12.151], [0.46, 4.275, 4.639]]}}, "run_times": ["a learned potential's quench at 0.5 K/ps in LAMMPS, 4 melts to a run, 4 runs (400 atoms): 5,968 to 6,995 s each on 4 vCPUs (AMD EPYC).", "a learned potential's quench of 6 small cells in LAMMPS (81 atoms): 404 s on 4 vCPUs (AMD EPYC).", "r²SCAN-D3 relaxation, 6 runs (80 to 81 atoms): 146 to 470 s each on 16 vCPUs (Intel Xeon).", "r²SCAN-D3 single point, 6 runs (80 to 81 atoms): 9 to 24 s each on 16 vCPUs (Intel Xeon).", "HSE06 single point, 6 runs (80 to 81 atoms): 27 to 43 s each on 16 vCPUs (Intel Xeon)."]}